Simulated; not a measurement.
{"title": "Selective deposition: binding and first reactions of SiH₄ [silane] on amorphous HfO₂ with 6.7 OH per nm²", "notation": "A star marks what is bound to the surface.", "series": [{"series": "Selective deposition: SiH₄ [silane] on each surface", "what_changes": "the surface"}, {"series": "Selective deposition: each precursor on amorphous HfO₂ with 6.7 OH per nm²", "what_changes": "the precursor"}], "method": {"slab": "The slab was cut from a glass that the learned potential PET-MAD-S 1.6 quenched from the melt, and that r²SCAN+rVV10 relaxed to zero stress. Its lower part is held, and carries three split water molecules. That potential placed the water, and annealed the slab, and r²SCAN+rVV10 then chose among several forms. For this record DFT relaxed all but the 49 held atoms of the slab's 105 (Hf₂₈H₁₄O₆₃), in a periodic cell of 11.05 by 10.82 Å at 92° (1.19 nm²) that is 30 Å high.", "dft": "Plane-wave PAW DFT, with a cutoff of 540 eV (around which the plane waves fade out), the Γ point alone, Gaussian smearing of 0.01 eV and a dipole correction. Each gas is one molecule in a box, at the same cutoff. Structures were converged on r²SCAN+rVV10's own forces, to 0.03 eV/Å unless a doubt says otherwise, by our optimiser, in which a learned potential only chooses the next point. Each energy is then a single point with a search for lower electronic states, magnetic ones included. The values in HSE06-D3(BJ), optB88-vdW, rev-vdW-DF2 and ωB97M-V are such single points on r²SCAN+rVV10's structures, and not those methods' own minima or saddles.", "search_for_poses": "Poses of the whole molecule were proposed by the learned potential PET-MAD-S 1.6.0 and another learned potential, from 208 starts and by brief heating. DFT relaxed 6 of the lowest. The bound state is the lowest that stayed whole, of those and of the reactions' own starts, and a lower one may exist.", "search_for_reactions": "The sorts of reaction were chosen by rule, from the molecule's groups and the face's sites. Each was searched with the potential PET-MAD (PET-MAD-S 1.6, learned from r²SCAN without spin), with D3(BJ) added, from many docked starts at a few sites of each kind and from the lowest poses, by climbing from half-made bonds and by driving them. A second search with a learned potential proposed further paths. DFT followed the likeliest paths of the likeliest sorts, going by their tops and by how firmly their products are held. A product is its own path's, and a lower one may lie at another site. A saddle has a negative curvature in DFT, and was followed down on both sides. No barrier was searched for between the gas, the bound state and a path's own start. A lower path, or another reaction altogether, may exist.", "warnings": "The optimiser's points go through the program's interface for dynamics, which can warn of a trajectory's energy whenever the search jumps to an unrelated structure. A real change of electronic state at a given structure shows against its single point, and is then listed as a doubt.", "states": "All of these are r²SCAN+rVV10's, unless a key names another method. An atom's number is its place in the cell, and a bonded neighbour is any atom within about 1.3 times the sum of the covalent radii, which at a saddle can be a mere contact. Energies count from the surface before the step, with any arriving gas far away. An imaginary wavenumber is from DFT's curvature along a direction that the optimiser's model gave, so its size is a lower limit. A slab's gap and edges are those of the whole thin slab at its k-points, surface states and underside included, so they aren't the material's own. Where a molecule has no bound empty level, its LUMO is a state of its box. The dipole is the whole cell's, and is positive where its positive end is on top. Lists of vibrations hold the other atoms still, and so can give a smaller imaginary one. Positions are those of the molecule and the atoms that hold it, with the vacuum along +z."}, "known_errors": ["This method's transition states missed our check against measurements: r²SCAN+rVV10 put 18 of 19, mostly of small molecules on silicon and metals, lower against the gas than experiments do, and was off by 0.38 eV on average (76% of their mean size, or 3.7 decades in a rate at 250 °C), and rev-vdW-DF2 by 0.30 eV (59%). A second check judged r²SCAN+rVV10's mean errors by pass marks that we fixed beforehand. Its measurements are mostly of small molecules, and its desorptions mostly of weakly bound ones, near 200 K. The 55 free-energy barriers to desorption from metals were 22% off, mostly too high, which passes, but is no better than guessing one value for all (rev-vdW-DF2 was 30% off, mostly too low, and misses). Without Au and Ag r²SCAN+rVV10's error is 32%, which would miss. The 31 on bare oxides and graphite were 18% off, which passes (rev-vdW-DF2 was 29% off, and misses). The 20 prefactors of desorption were 1.5 decades off, mostly too high, which only just passes, but is no better than guessing one value for all. The 16 free-energy barriers to a first reaction on metals were 26% off, mostly too low, which misses (rev-vdW-DF2 was 26% off, mostly too low, and misses). The 14 free-energy barriers to a layer's decomposition on metals were 51% off, mostly too high, which misses, and is no better than guessing one value for all (rev-vdW-DF2 was 50% off, and misses). The worst was four times too high, in a perfect layer that left its fragments no free site, and 3 more layers gave no value. The 10 chances that a precursor reacts at a collision were 4.2 decades off, too high in 8, which misses, and is no better than guessing one value for all (rev-vdW-DF2 was 4.0 decades off, too high in 8, and misses). About half of those references are our estimates from the dose that saturates a face, whereas the calculation is for its best site. The 12 chances that H₂ or CH₄ reacts at a collision with a metal were 1.6 decades off, too high in 12, which passes (rev-vdW-DF2 was 1.0 decades off, too high in 10, and passes). The 43 full layers' densities were 27% off, which misses. On metals the outcome was right for 42 of 43 molecules that react on heating, and 18 of 27 that leave whole, which misses. Another 5 of its slowest cases hadn't ended. No rate was checked for a precursor of Mo, Ru or Hf, on a native oxide, or for any precursor on a layer.", "In r²SCAN+rVV10, 39 bound states moved by 0.02 eV on average (1% of the binding), and by 0.2 eV at most. The tops of 34 fastest reactions moved by 0.11 eV (11% of the barrier): four were lower by 0.1 to 0.5 eV, and three were higher, the worst by 0.8 and 1.2 eV. Once a slower reaction's top fell by 0.5 eV, which made it the fastest. Both searches share their potentials and their rules for sites, so they can miss the same path.", "Outside the rates, energies are electronic ones, extrapolated to no smearing, with no zero-point, thermal or entropy terms and no spin–orbit coupling. They hold for this slab and coverage, and the slab's size wasn't varied for this case.", "The face is one ideal slab, without steps, defects or impurities other than any that its description names, and it carries one such molecule in each cell.", "These are calculated steps on ideal slabs, and no forecast of whether or where a film grows, even where the methods agree. A rule that we built on such steps called 22 of 50 published cases of selective deposition rightly (44%), where always saying “no selectivity” gets 25."], "doubts": ["This is one patch of 1.2 nm² of one glass, whose sites differ from each other and from other patches'."], "binding": {"value": {"quantity": "adsorption energy, which is negative where it binds. With its sign turned it's the barrier to desorption, if none lies in the way of adsorption", "eV": {"r²SCAN+rVV10": -0.4, "HSE06-D3(BJ)": -0.51, "optB88-vdW": -0.43, "rev-vdW-DF2": -0.32, "ωB97M-V": -0.45}, "agreement": "The slab's 5 methods with dispersion agree on the sign, and span 0.19 eV, or 48% of r²SCAN+rVV10's value."}, "relaxed_poses_above_the_lowest_in_r²SCAN+rVV10_eV": "0.00, 0.00, 0.00, 0.00, 0.00, 0.10. These are the relaxations' own energies, before any search for a lower magnetic state.", "held_by": "no bond or hydrogen bond, going by distances", "shortest_distances_Å": {"its H to the face's Hf": 2.57}, "states": {"the surface alone": {"bonded_neighbours_Å": {"Hf73": "O59 1.95, O63 2.05, O76 2.08, O77 2.09, O66 2.20, O67 2.23"}, "bader_charges_e": {"Hf73": 2.67}, "gap_eV": {"r²SCAN+rVV10": 4.29, "HSE06-D3(BJ)": 5.31}, "band_edges_from_the_vacuum_eV": {"r²SCAN+rVV10": {"highest_filled": -5.69, "lowest_empty": -1.4}, "HSE06-D3(BJ)": {"highest_filled": -6.39, "lowest_empty": -1.07}}, "dipole_e_Å": 0.45}, "the free molecule": {"bonded_neighbours_Å": {"Si106": "H107 1.48, H109 1.48, H108 1.48, H110 1.48", "H110": "Si106 1.48"}, "bader_charges_e": {"Si106": 2.77, "H110": -0.69}, "homo_lumo_gap_eV": {"r²SCAN+rVV10": 8.81, "HSE06-D3(BJ)": 9.02}}, "the bound molecule": {"bonded_neighbours_Å": {"Hf73": "O59 1.96, O63 2.06, O76 2.08, O77 2.10, O66 2.20, O67 2.23", "Si106": "H109 1.48, H107 1.48, H108 1.48, H110 1.49", "H110": "Si106 1.49"}, "bader_charges_e": {"Hf73": 2.67, "Si106": 2.77, "H110": -0.7, "sum over the atoms from the gas": 0.01}, "gap_eV": {"r²SCAN+rVV10": 4.29, "HSE06-D3(BJ)": 5.3}, "dipole_e_Å": 0.49}}, "vibrations": {"method": "r²SCAN+rVV10, harmonic, with imaginary wavenumbers written as negative", "moving_atoms": "H4Si", "zero_point_energy_less_the_reactants_eV": 0.05, "wavenumbers_per_cm": [2265, 2255, 2222, 2198, 988, 956, 900, 890, 880, 295, 197, 145, 87, 62, 33]}, "positions_Å": "O59 6.99 -0.36 13.50; O63 8.86 1.72 14.26; O66 6.56 1.86 15.11; O67 8.25 -2.05 14.84; Hf73 7.91 0.13 15.16; O76 9.94 -0.30 15.40; O77 6.48 -0.17 16.67; Si106 9.93 1.68 17.85; H107 10.60 2.44 16.77; H108 9.71 2.59 19.00; H109 10.72 0.50 18.26; H110 8.58 1.27 17.37"}, "reactions": [{"sort": "exchange of its H with the face's O–H", "equation": "O–H* + SiH₄ → O–SiH₃* + H₂", "reacting_bonds": {"where_the_path's_search_began": "at an O atom bonded to three Hf, with the proton of a neighbour, an OH bonded to two Hf", "bonds_to_form": ["H98–H110", "Si106–O78"], "bonds_to_break": ["O97–H98", "Si106–H110"]}, "outcome": "Two saddles were found on the path.", "values": [{"quantity": "barrier, from the bound molecule to the highest saddle", "eV": {"r²SCAN+rVV10": 0.85, "HSE06-D3(BJ)": 0.95, "optB88-vdW": 0.88, "rev-vdW-DF2": 0.86, "ωB97M-V": 0.98}, "agreement": "The slab's 5 methods with dispersion span 0.13 eV, or 15% of r²SCAN+rVV10's value."}, {"quantity": "energy of the highest saddle, from the reactants apart", "eV": {"r²SCAN+rVV10": 0.45, "HSE06-D3(BJ)": 0.44, "optB88-vdW": 0.44, "rev-vdW-DF2": 0.53, "ωB97M-V": 0.53}, "agreement": "The slab's 5 methods with dispersion agree on the sign, and span 0.09 eV, or 20% of r²SCAN+rVV10's value."}, {"quantity": "reaction energy with all the products on the surface, from the reactants apart", "eV": {"r²SCAN+rVV10": -0.49, "HSE06-D3(BJ)": -0.47, "optB88-vdW": -0.65, "rev-vdW-DF2": -0.48, "ωB97M-V": -0.5}, "agreement": "The slab's 5 methods with dispersion agree on the sign, and span 0.18 eV, or 37% of r²SCAN+rVV10's value."}, {"quantity": "reaction energy with the by-product in the gas, from the reactants apart", "eV": {"r²SCAN+rVV10": -0.4, "HSE06-D3(BJ)": -0.35, "optB88-vdW": -0.55, "rev-vdW-DF2": -0.41, "ωB97M-V": -0.38}, "agreement": "The slab's 5 methods with dispersion agree on the sign, and span 0.20 eV, or 50% of r²SCAN+rVV10's value."}, {"quantity": "desorption energy of the by-product, which includes the surface's relaxation afterwards, with no barrier searched for", "eV": {"r²SCAN+rVV10": 0.09, "HSE06-D3(BJ)": 0.11, "optB88-vdW": 0.1, "rev-vdW-DF2": 0.07, "ωB97M-V": 0.12}, "agreement": "The slab's 5 methods with dispersion agree on the sign, and span 0.05 eV, about a value near zero."}], "states": [{"state": "the path's start", "is": "a minimum", "energy_eV": -0.4, "lengths_Å": {"H98–H110": 2.89, "Si106–O78": 4.09, "O97–H98": 0.96, "Si106–H110": 1.48}, "bonded_neighbours_Å": {"O78": "Hf62 2.00, Hf79 2.15, Hf84 2.16", "O97": "H98 0.96, Hf79 2.16, Hf55 2.18", "H98": "O97 0.96", "Si106": "H110 1.48, H109 1.48, H108 1.48, H107 1.49", "H110": "Si106 1.48"}, "bader_charges_e": {"O78": -1.35, "O97": -1.29, "H98": 0.59, "Si106": 2.77, "H110": -0.69, "sum over the atoms from the gas": 0.0}, "gap_eV": {"r²SCAN+rVV10": 4.29, "HSE06-D3(BJ)": 5.32}, "dipole_e_Å": 0.47}, {"state": "saddle 1", "is": "a saddle", "energy_eV": 0.29, "lengths_Å": {"H98–H110": 2.33, "Si106–O78": 1.83, "O97–H98": 0.97, "Si106–H110": 1.61}, "angles_deg": {"O97–H98–H110": 85, "Si106–H110–H98": 77, "H110–Si106–O78": 81}, "imaginary_wavenumber_per_cm": 54, "bonded_neighbours_Å": {"O78": "Si106 1.83, Hf62 2.09, Hf79 2.27, Hf84 2.27", "O97": "H98 0.97, Hf55 2.14, Hf79 2.20", "H98": "O97 0.97", "Si106": "H109 1.50, H108 1.50, H107 1.53, H110 1.61, O78 1.83", "H110": "Si106 1.61, Hf79 2.08"}, "bader_charges_e": {"O78": -1.5, "O97": -1.32, "H98": 0.6, "Si106": 2.9, "H110": -0.69}, "gap_eV": {"r²SCAN+rVV10": 4.31, "HSE06-D3(BJ)": 5.21}, "dipole_e_Å": 0.21, "other_bonds_since_the_reactants": "Hf24–O51 and Hf79–H110 formed, and O51–Hf55 parted"}, {"state": "intermediate 1", "is": "a minimum", "energy_eV": 0.28, "lengths_Å": {"H98–H110": 2.2, "Si106–O78": 1.76, "O97–H98": 0.97, "Si106–H110": 1.69}, "other_bonds_since_the_reactants": "Hf24–O51 and Hf79–H110 formed, and O51–Hf55 parted"}, {"state": "saddle 2", "is": "a saddle", "energy_eV": 0.45, "lengths_Å": {"H98–H110": 1.16, "Si106–O78": 1.67, "O97–H98": 1.11, "Si106–H110": 2.62}, "angles_deg": {"O97–H98–H110": 151, "Si106–H110–H98": 98, "H110–Si106–O78": 68}, "imaginary_wavenumber_per_cm": 566, "bonded_neighbours_Å": {"O78": "Si106 1.67, Hf62 2.14, Hf84 2.34, Hf79 2.52", "O97": "H98 1.11, Hf55 2.14, Hf79 2.27, Hf74 2.40", "H98": "O97 1.11, Hf79 2.15", "Si106": "H107 1.48, H108 1.48, H109 1.48, O78 1.67", "H110": "Hf79 2.06"}, "bader_charges_e": {"O78": -1.58, "O97": -1.32, "H98": 0.48, "Si106": 2.94, "H110": -0.52}, "gap_eV": {"r²SCAN+rVV10": 4.32, "HSE06-D3(BJ)": 5.36}, "dipole_e_Å": 0.23, "other_bonds_since_the_reactants": "Hf24–O51, Hf74–O97, Hf79–H98 and Hf79–H110 formed, and O51–Hf55 parted"}, {"state": "the path's end", "is": "a minimum", "energy_eV": -0.49, "lengths_Å": {"H98–H110": 0.75, "Si106–O78": 1.67, "O97–H98": 2.9, "Si106–H110": 3.34}, "bonded_neighbours_Å": {"O78": "Si106 1.67, Hf62 2.16, Hf79 2.46, Hf84 2.48", "O97": "Hf79 2.07, Hf55 2.07, Hf74 2.39", "H98": "H110 0.75", "Si106": "H108 1.48, H107 1.48, H109 1.49, O78 1.67", "H110": "H98 0.75"}, "bader_charges_e": {"O78": -1.58, "O97": -1.33, "H98": 0.0, "Si106": 2.93, "H110": -0.01}, "gap_eV": {"r²SCAN+rVV10": 4.35, "HSE06-D3(BJ)": 5.45}, "dipole_e_Å": 0.25, "other_bonds_since_the_reactants": "Hf24–O51 and Hf74–O97 formed, and O51–Hf55 parted"}, {"state": "the surface after the step", "is": "a minimum", "lengths_Å": {"Si106–O78": 1.67}, "bonded_neighbours_Å": {"O78": "Si106 1.67, Hf62 2.16, Hf79 2.44, Hf84 2.48", "O97": "Hf79 2.07, Hf55 2.07, Hf74 2.38", "Si106": "H108 1.48, H107 1.48, H109 1.49, O78 1.67"}, "bader_charges_e": {"O78": -1.58, "O97": -1.33, "Si106": 2.93}, "gap_eV": {"r²SCAN+rVV10": 4.34, "HSE06-D3(BJ)": 5.42}, "band_edges_from_the_vacuum_eV": {"r²SCAN+rVV10": {"highest_filled": -6.09, "lowest_empty": -1.75}, "HSE06-D3(BJ)": {"highest_filled": -6.78, "lowest_empty": -1.36}}, "dipole_e_Å": 0.24, "other_bonds_since_the_reactants": "Hf24–O51 and Hf74–O97 formed, and O51–Hf55 parted"}, {"state": "the leaving gas", "is": "a molecule of H₂", "lengths_Å": {"H98–H110": 0.74}, "bonded_neighbours_Å": {"H98": "H110 0.74", "H110": "H98 0.74"}, "bader_charges_e": {"H98": 0.0, "H110": 0.0}, "homo_lumo_gap_eV": {"r²SCAN+rVV10": 10.91, "HSE06-D3(BJ)": 11.49}}], "vibrations_at_its_top": {"method": "r²SCAN+rVV10, harmonic, with imaginary wavenumbers written as negative", "moving_atoms": "H5OSi", "zero_point_energy_less_the_reactants_eV": -0.04, "wavenumbers_per_cm": [2241, 2224, 2210, 1841, 1407, 1249, 1002, 974, 958, 916, 840, 767, 734, 643, 428, 340, 295, 207, 104, 90, -473]}, "positions_Å": {"saddle 2": "Hf55 4.27 4.86 16.92; Hf62 -0.83 5.13 14.59; Hf74 4.76 1.57 16.01; O78 0.63 5.16 16.14; Hf79 1.94 3.23 15.17; Hf84 1.97 6.92 15.37; O97 3.16 3.03 17.06; H98 2.09 2.85 17.28; Si106 0.20 5.15 17.76; H107 1.26 4.59 18.62; H108 -0.03 6.56 18.15; H109 -1.06 4.38 17.90; H110 0.97 2.78 16.94", "the surface after the step": "Hf55 4.19 4.82 16.93; Hf62 -0.83 5.11 14.59; Hf74 4.71 1.61 16.00; O78 0.64 5.00 16.17; Hf79 2.00 3.26 15.13; Hf84 1.98 6.93 15.36; O97 3.07 3.08 16.89; Si106 0.14 5.12 17.76; H107 1.07 4.36 18.62; H108 0.06 6.54 18.17; H109 -1.22 4.51 17.83"}}, {"sort": "scission of its Si–H bond", "equation": "SiH₄ → SiH₃* + H*", "reacting_bonds": {"where_the_path's_search_began": "with the molecule's Si brought to an OH bonded to two Hf, and its H to a Hf atom bonded to six O, across the bond between those", "bonds_to_form": ["Si106–O77", "H108–Hf73"], "bonds_to_break": ["Si106–H108"], "bonds_free_to_break_or_stay": ["O77–Hf73"]}, "outcome": "One saddle was found on the path.", "doubts": ["Some of these results are doubtful; see the notes after them."], "values": [{"quantity": "barrier, from the bound molecule to the highest saddle", "eV": {"r²SCAN+rVV10": 0.81, "HSE06-D3(BJ)": 0.85, "optB88-vdW": 0.95, "rev-vdW-DF2": 0.86, "ωB97M-V": 1.06}, "agreement": "The slab's 5 methods with dispersion span 0.25 eV, or 31% of r²SCAN+rVV10's value."}, {"quantity": "energy of the highest saddle, from the reactants apart", "eV": {"r²SCAN+rVV10": 0.41, "HSE06-D3(BJ)": 0.34, "optB88-vdW": 0.51, "rev-vdW-DF2": 0.54, "ωB97M-V": 0.61}, "agreement": "The slab's 5 methods with dispersion agree on the sign, and span 0.27 eV, or 66% of r²SCAN+rVV10's value."}, {"quantity": "reaction energy with all the products on the surface, from the reactants apart", "eV": {"r²SCAN+rVV10": 0.28, "HSE06-D3(BJ)": 0.25, "optB88-vdW": 0.39, "rev-vdW-DF2": 0.45, "ωB97M-V": 0.38}, "agreement": "The slab's 5 methods with dispersion agree on the sign, and span 0.20 eV, or 71% of r²SCAN+rVV10's value."}], "notes": ["Where two minima follow each other on the path, the saddle between them wasn't located. They can differ in conformation or in bonding."], "states": [{"state": "the saddle", "is": "a saddle", "energy_eV": 0.41, "lengths_Å": {"Si106–O77": 1.7, "H108–Hf73": 1.98, "Si106–H108": 1.92, "O77–Hf73": 2.13}, "angles_deg": {"H108–Si106–O77": 78, "Hf73–O77–Si106": 107, "Si106–H108–Hf73": 105, "O77–Hf73–H108": 67}, "imaginary_wavenumber_per_cm": 383, "bonded_neighbours_Å": {"Hf73": "H108 1.98, O59 2.05, O76 2.06, O63 2.09, O77 2.13, O66 2.25, O67 2.30", "O77": "H105 1.17, Si106 1.70, Hf73 2.13", "Si106": "H107 1.49, H109 1.49, H110 1.51, O77 1.70", "H108": "Hf73 1.98"}, "bader_charges_e": {"Hf73": 2.65, "O77": -1.51, "Si106": 2.91, "H108": -0.63, "sum over the atoms from the gas": 0.13}, "gap_eV": {"r²SCAN+rVV10": 3.91, "HSE06-D3(BJ)": 4.75}, "dipole_e_Å": 0.25, "other_bonds_since_the_reactants": "Hf24–O51 and O100–H105 formed, and O51–Hf55, Hf74–O77 and O77–H105 parted"}, {"state": "the path's end", "is": "a minimum", "energy_eV": 0.28, "lengths_Å": {"Si106–O77": 1.63, "H108–Hf73": 1.94, "Si106–H108": 2.75, "O77–Hf73": 2.12}, "bonded_neighbours_Å": {"Hf73": "H108 1.94, O76 2.06, O59 2.09, O63 2.10, O77 2.12, O66 2.26, O67 2.38", "O77": "Si106 1.63, Hf73 2.12", "Si106": "H107 1.48, H110 1.49, H109 1.50, O77 1.63, Hf74 3.36", "H108": "Hf73 1.94"}, "bader_charges_e": {"Hf73": 2.65, "O77": -1.56, "Si106": 2.95, "H108": -0.62, "sum over the atoms from the gas": 0.19}, "gap_eV": {"r²SCAN+rVV10": 3.77, "HSE06-D3(BJ)": 4.48}, "dipole_e_Å": 0.53, "other_bonds_since_the_reactants": "Hf24–O51, Hf74–Si106 and O100–H105 formed, and O51–Hf55, Hf74–O77 and O77–H105 parted"}], "notes_on_the_results": {"doubts": ["Si106–H108 parted between intermediate 1 and the path's end, where no saddle was located, so the saddles given are those of other parts of the step.", "At the path's start Si106–H108 parted already. No saddle was located for that, and one may lie higher.", "By the path's start, Hf24–O51 formed, and O51–Hf55 parted too. The energies include that.", "By intermediate 1, O77–H105 parted too. The energies include that."]}}], "rates": {"about": "Rates are by transition-state theory, from each named method's energies on r²SCAN+rVV10's structures, with a value for each temperature. The spread is the range of the methods' logarithms. rev-vdW-DF2 and optB88-vdW are close kin, so their agreement shows little. Gases are ideal, with their translation, rigid rotation, symmetry number and spin. Calculated vibrations are r²SCAN+rVV10's harmonic ones, of the whole molecule and of the surface's light atoms that it engages. A small imaginary one counts as real, and any under 50 cm⁻¹ is raised to that. Estimated vibrations come from a rule of ours, which turns a gas's rigid motions into soft vibrations and is fitted to calculated ones, so their prefactors are only typical ones. On 919 calculated states, most of them outside that fit, it misses the free energy's thermal part by 12% on average (about 13-fold in a rate at 280 °C), and by far more with bulky ligands, so it's shifted to match a like calculated state where there is one. Every site is taken to cover 0.2 nm², to match the calculated one, to ignore its neighbours and to trap each molecule that strikes it while it's empty. Desorption follows from that by detailed balance. “At once” marks a constant over kT/h, about 10¹³ s⁻¹, where this theory fails and no spread is given. A reaction's rate is how fast an unreacted site is converted for good, if that were its only reaction. A product can fall back until its by-product leaves, or until a further step uses it up, which is assumed to take a second. Only the time that a site spends unreacted is counted, so a rate can exceed that step's. The rate includes the wait for a molecule, so it can't exceed the collisions, and methods that all reach that limit may still differ on the barrier. Tunnelling, other conformers and a weakly bound molecule's free gliding are left out, so the spread isn't the whole error. These are single steps on an ideal face, and not rates of growth.", "celsius": [150, 250, 350, 450], "gas_pressure_Pa": 10, "log10_collisions_with_a_site_per_second": [4.7, 4.6, 4.6, 4.5], "the_whole_molecule": {"vibrations": "calculated", "entropy_of_adsorption_J_per_mol_K_at_250_C_and_1_bar": -113, "desorption": {"log10_prefactor_per_second_at_250_C": 14.3, "arrhenius_activation_energy_eV_at_250_C": {"r²SCAN+rVV10": 0.29, "rev-vdW-DF2": 0.21, "optB88-vdW": 0.32, "HSE06-D3(BJ)": 0.39, "ωB97M-V": 0.34}, "log10_rate_constant_per_second": {"r²SCAN+rVV10": [10.8, 11.5, 11.9, 12.2], "rev-vdW-DF2": [11.8, 12.3, 12.6, 12.8], "optB88-vdW": [10.4, 11.2, 11.7, 12.0], "HSE06-D3(BJ)": [9.5, 10.5, 11.1, 11.5], "ωB97M-V": [10.2, 11.0, 11.5, 11.9], "spread": [2.3, 1.8, 1.5, 1.3]}}, "log10_share_of_sites_taken_if_it_did_not_react": {"r²SCAN+rVV10": [-6.2, -6.9, -7.4, -7.7], "rev-vdW-DF2": [-7.1, -7.6, -8.0, -8.2], "optB88-vdW": [-5.8, -6.6, -7.1, -7.4], "HSE06-D3(BJ)": [-4.9, -5.9, -6.5, -6.9], "ωB97M-V": [-5.6, -6.4, -7.0, -7.3], "spread": [2.2, 1.7, 1.5, 1.3]}}, "reactions": [{"equation": "O–H* + SiH₄ → O–SiH₃* + H₂", "vibrations": "calculated", "over_its_transition_state_from_the_bound_molecule": {"log10_prefactor_per_second_at_250_C": 11.2, "arrhenius_activation_energy_eV_at_250_C": {"r²SCAN+rVV10": 0.73, "rev-vdW-DF2": 0.74, "optB88-vdW": 0.76, "HSE06-D3(BJ)": 0.83, "ωB97M-V": 0.86}, "log10_rate_constant_per_second": {"r²SCAN+rVV10": [2.5, 4.2, 5.3, 6.1], "rev-vdW-DF2": [2.4, 4.1, 5.2, 6.1], "optB88-vdW": [2.2, 3.9, 5.1, 5.9], "HSE06-D3(BJ)": [1.3, 3.2, 4.5, 5.4], "ωB97M-V": [0.9, 2.9, 4.2, 5.2], "spread": [1.6, 1.3, 1.1, 0.9]}}, "log10_reverse_rate_constant_per_second": {"r²SCAN+rVV10": [-0.9, 1.2, 2.6, 3.6], "rev-vdW-DF2": [-1.8, 0.5, 2.0, 3.0], "optB88-vdW": [-2.7, -0.3, 1.3, 2.5], "HSE06-D3(BJ)": [-0.6, 1.4, 2.8, 3.7], "ωB97M-V": [-2.0, 0.3, 1.8, 2.9], "spread": [2.1, 1.7, 1.5, 1.2]}, "desorption_of_its_by_product": {"log10_prefactor_per_second_at_250_C": 12.7, "arrhenius_activation_energy_eV_at_250_C": {"optB88-vdW": 0.01, "HSE06-D3(BJ)": 0.02, "ωB97M-V": 0.03}, "log10_rate_constant_per_second": {"r²SCAN+rVV10": [12.7, 12.7, 12.7, 12.7], "rev-vdW-DF2": ["at once", 12.9, 12.9, 12.8], "optB88-vdW": [12.6, 12.6, 12.6, 12.6], "HSE06-D3(BJ)": [12.4, 12.5, 12.5, 12.5], "ωB97M-V": [12.4, 12.4, 12.5, 12.5], "spread": [null, 0.5, 0.4, 0.3]}}, "log10_chance_that_a_colliding_molecule_reacts_before_it_leaves": {"r²SCAN+rVV10": [-8.3, -7.3, -6.6, -6.1], "rev-vdW-DF2": [-9.3, -8.1, -7.3, -6.7], "optB88-vdW": [-8.2, -7.3, -6.6, -6.1], "HSE06-D3(BJ)": [-8.3, -7.3, -6.6, -6.1], "ωB97M-V": [-9.3, -8.2, -7.3, -6.7], "spread": [1.1, 0.9, 0.7, 0.6]}, "log10_rate_per_site_per_second_if_it_were_the_only_reaction": {"r²SCAN+rVV10": [-3.7, -2.7, -2.1, -1.6], "rev-vdW-DF2": [-4.7, -3.5, -2.7, -2.2], "optB88-vdW": [-3.6, -2.7, -2.0, -1.5], "HSE06-D3(BJ)": [-3.6, -2.7, -2.0, -1.5], "ωB97M-V": [-4.7, -3.6, -2.8, -2.2], "spread": [1.1, 0.9, 0.8, 0.7]}}, {"equation": "SiH₄ → SiH₃* + H*", "note": "By r²SCAN+rVV10 at 150 °C its product mostly falls back, so its rate rests on the assumed further step, and would be higher if that is quicker.", "vibrations": "calculated and estimated", "over_its_transition_state_from_the_bound_molecule": {"log10_prefactor_per_second_at_250_C": 11.2, "log10_rate_constant_per_second": {"r²SCAN+rVV10": [3.0, 4.5, 5.6, 6.4], "rev-vdW-DF2": [2.4, 4.1, 5.2, 6.0], "optB88-vdW": [1.3, 3.2, 4.5, 5.4], "HSE06-D3(BJ)": [2.5, 4.2, 5.3, 6.1], "ωB97M-V": [0.0, 2.2, 3.6, 4.7], "spread": [3.0, 2.3, 2.0, 1.7]}}, "log10_rate_per_site_per_second_if_it_were_the_only_reaction": {"r²SCAN+rVV10": [-15.9, -15.3, -14.9, -14.6], "rev-vdW-DF2": [-17.9, -16.9, -16.2, -15.7], "optB88-vdW": [-17.2, -16.3, -15.8, -15.3], "HSE06-D3(BJ)": [-15.5, -15.0, -14.6, -14.4], "ωB97M-V": [-17.2, -16.3, -15.7, -15.3], "spread": [2.4, 1.9, 1.6, 1.3]}}]}, "run_times": ["placing of the adsorbate's starts, by geometry alone: 3 s on 4 vCPUs (AMD EPYC).", "relaxations with a learned potential, and not DFT, 2 runs (110 atoms): 2 to 19 s each on one shared H100.", "anneals by molecular dynamics, and relaxations with a learned potential, and not DFT, 3 runs (108 to 110 atoms): 50 to 61 s each on one shared H100.", "search for poses with the learned potential PET-MAD-S 1.6.0 and D3 (110 atoms): 1,654 s on 16 vCPUs (AMD EPYC).", "r²SCAN+rVV10 relaxation, with the learned potential PET-MAD choosing the steps, 12 runs (105 to 110 atoms): 42 to 140 s each on 16 vCPUs (AMD EPYC, Intel Xeon).", "r²SCAN+rVV10 single point, with a search for lower electronic states, 16 runs (105 to 110 atoms): 71 to 663 s each on 16 vCPUs (AMD EPYC, Intel Xeon).", "r²SCAN+rVV10 relaxation of a molecule in the DFT code, with the learned potential PET-MAD choosing the steps, 2 runs (2 to 5 atoms): 28 to 53 s each on 8 vCPUs (AMD EPYC, Intel Xeon).", "r²SCAN+rVV10 single point of a molecule in the DFT code, with a search for lower electronic states, 2 runs (2 to 5 atoms): 35 to 78 s each on 8 vCPUs (AMD EPYC, Intel Xeon).", "search for the step's paths with the learned potential PET-MAD and D3(BJ), 2 runs (110 atoms): 4,699 to 5,610 s each on 16 vCPUs (AMD EPYC).", "first guesses at the step's saddles with the learned potential PET-MAD and D3(BJ), 2 runs (110 atoms): 245 to 411 s each on 16 vCPUs (AMD EPYC, Intel Xeon).", "searches for saddles and their ends with a learned potential, and not DFT, 6 runs (110 atoms): 26 to 170 s each on one shared H100.", "turning groups about their bonds, with no energies, 2 runs: 2 to 3 s each on 4 vCPUs (Intel Xeon).", "checks of the proposed structures with the learned potential PET-MAD and D3(BJ), 2 runs (110 atoms): 1,421 to 3,259 s each on 8 vCPUs (AMD EPYC).", "r²SCAN+rVV10 search for saddles and their ends in the DFT code, with the learned potential PET-MAD choosing the steps, 2 runs (110 atoms): 1,209 to 2,855 s each on 32 vCPUs (AMD EPYC, Intel Xeon).", "rev-vdW-DF2 single point of a molecule in the DFT code, with a search for lower electronic states, 2 runs (2 to 5 atoms): 30 to 46 s each on 8 vCPUs (Intel Xeon).", "optB88-vdW single point of a molecule in the DFT code, with a search for lower electronic states, 2 runs (2 to 5 atoms): 31 to 34 s each on 8 vCPUs (Intel Xeon).", "HSE06-D3(BJ) single point of a molecule in the DFT code, with a search for lower electronic states, 2 runs (2 to 5 atoms): 28 to 45 s each on 8 vCPUs (Intel Xeon).", "ωB97M-V single point of a molecule in the DFT code, with a search for lower electronic states, 2 runs (2 to 5 atoms): 66 to 125 s each on 8 vCPUs (Intel Xeon).", "rev-vdW-DF2 single point, with a search for lower electronic states, 2 runs (105 to 110 atoms): 46 to 143 s each on 16 vCPUs (AMD EPYC, Intel Xeon).", "optB88-vdW single point, with a search for lower electronic states, 2 runs (105 to 110 atoms): 49 to 73 s each on 16 vCPUs (AMD EPYC).", "HSE06-D3(BJ) single point, with a search for lower electronic states (105 atoms): 17 s on one H200.", "ωB97M-V single point, with a search for lower electronic states (105 atoms): 45 s on one H100.", "rev-vdW-DF2 single points on 4 structures in the DFT code, with a search for lower electronic states (110 atoms): 221 s on 16 vCPUs (Intel Xeon).", "optB88-vdW single points on 4 structures in the DFT code, with a search for lower electronic states (110 atoms): 191 s on 16 vCPUs (AMD EPYC).", "HSE06-D3(BJ) single points on 4 structures in the DFT code, with a search for lower electronic states (110 atoms): 3,986 s on 16 vCPUs (Intel Xeon).", "ωB97M-V single points on 4 structures in the DFT code, with a search for lower electronic states (110 atoms): 8,299 s on 16 vCPUs (Intel Xeon).", "rev-vdW-DF2 single points on 5 structures in the DFT code, with a search for lower electronic states (110 atoms): 258 s on 16 vCPUs (AMD EPYC).", "optB88-vdW single points on 5 structures in the DFT code, with a search for lower electronic states (110 atoms): 924 s on 16 vCPUs (Intel Xeon).", "HSE06-D3(BJ) single points on 5 structures in the DFT code, with a search for lower electronic states (110 atoms): 6,610 s on 16 vCPUs (Intel Xeon).", "ωB97M-V single points on 5 structures in the DFT code, with a search for lower electronic states (110 atoms): 6,855 s on 16 vCPUs (AMD EPYC).", "r²SCAN+rVV10 force constants by finite differences in the DFT code, 6 runs (105 to 110 atoms): 218 to 1,137 s each on 16 vCPUs (AMD EPYC, Intel Xeon).", "r²SCAN+rVV10 force constants by finite differences in the DFT code, 2 runs (2 to 5 atoms): 33 to 286 s each on 8 vCPUs (AMD EPYC, Intel Xeon).", "HSE06-D3(BJ) single point, with a search for lower electronic states (110 atoms): 538 s on 16 vCPUs (AMD EPYC).", "ωB97M-V single point, with a search for lower electronic states (110 atoms): 2,177 s on 16 vCPUs (AMD EPYC)."]}